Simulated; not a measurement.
{"material": "amorphous SiO₂/largely crystalline HfO₂ with an oxide layer of 75% Al and 25% Pb", "family": "dipole layers between amorphous silica and largely crystalline hafnia", "design": {"dopant": "Pb", "codopant": "Al", "share": 75}, "added_cations_1e14_per_cm2": {"Al": 5.44, "Pb": 1.81}, "method": "Learned potentials made this structure. NEP89 quenched the two films, and PET-MAD relaxed them, and then, with every mass set to 25 u, melted the middle of the stack at 5000 K, held it at 3200 K for 4.5 ps, cooled it to 1400 K in 9 ps and then to 100 K, and relaxed it. r²SCAN at 500 eV (PAW, Γ point, dipole correction) then relaxed it for up to 12 steps, towards 0.12 eV/Å. Atoms tagged 0 stayed where the potentials put them, and those tagged 2 moved as one body. The undoped stacks' and crystalline oxides' values were calculated beforehand in the DFT code, with the same PAW files. A threshold shift is the vacuum step of a blank, which is the same stack with a layer of HfO₂, less this stack's.", "check_against_measurements": "This method missed its check: for six elements, differences between mean shifts were 0.32 V off, where 0.25 was allowed and predicting no change gives 0.44. That supports a large change's direction, and not its size. The other quantities are unchecked. Measured with Al alone, in other stacks: +40 mV for each 10¹⁴/cm² (Suarez-Segovia et al., IEEE Electron Device Letters), and +0.12 V for 0.56 nm of its oxide (Zheng et al., IEEE Transactions on Electron Devices, 2022). No measured shift was compared for Pb.", "limits": "There is no silicon channel, gate metal or fixed charge, and the layer was put at the interface by hand. The potentials have no explicit long-range electrostatics. PET-MAD's energies favour large dipoles more than r²SCAN's do, so it probably exaggerates differences between layers. The slab's free faces can set its gap. The melt's height is fixed by an assumed volume for each oxide, which the added thickness mostly repeats.", "note": "This is one small glass. Its step scatters from glass to glass by 0.6 to 1.2 V, depending on the layer, so only the mean of many is a prediction. A state's shares are as the DFT code divides it among the atoms, and another division would give other shares.", "zero_of_the_shifts": "The blank only adds HfO₂ to HfO₂, which should shift nothing, yet its vacuum step lies 0.26 ± 0.05 V from that of the stack with no layer, for an unknown cause. So the zero of these shifts is unsure by about that much, and those from the blank were mostly more negative than the measured ones. This layer's mean shift is negative from the blank and positive from the stack with no layer, so the calculation doesn't show which way it moves a threshold.", "threshold_shift_of_all_cells_V": {"mean": -0.208, "standard_error": 0.081, "cells": 128, "mean_from_the_stack_with_no_layer": 0.057}, "r2SCAN": {"vacuum_step_hafnia_less_silica_eV": -1.575, "slab_gap_eV": 3.774, "highest_filled_state_shares": {"Si": 0.03, "O": 0.95, "Hf": 0.01, "Al": 0.01, "Pb": 0.0}, "lowest_empty_state_shares": {"Si": 0.0, "O": 0.39, "Hf": 0.58, "Al": 0.0, "Pb": 0.02}, "threshold_shift_V": 0.327, "largest_force_left_eV_per_angstrom": 0.132, "dopants": {"Al": {"effective_coordination_number": 4.14, "oxygen_bond_angstrom": 1.8, "share_of_its_oxygens_on_Si": 0.38, "share_of_its_oxygens_on_Hf": 0.57}, "Pb": {"effective_coordination_number": 4.01, "oxygen_bond_angstrom": 2.387, "share_of_its_oxygens_on_Si": 0.0, "share_of_its_oxygens_on_Hf": 0.8}}, "Si_O_Si_bridges": 42, "oxygens_on_one_Si": 12, "O_O_bonds": 0}, "structure_from_the_learned_potentials": {"cell_angstrom": [10.5, 10.5, 29.0], "elements": "Si O O O O O O Si O Si O O Si O Si Si O O O O O O O Si O Si Si Si O Si O O Si O Si O O O Si Si O O O O O O Si Si O O O O O O Si Si O O O O O Si Si O O O O Si O Si O Si Hf O O Hf O O Hf Hf Hf O O Hf O O Hf O O O O O O Hf Hf O O Hf O O O O O O O O Hf O O Hf O O Hf Hf O O Hf O O O O O O Hf O Hf O O O Hf O O O Hf Hf Hf Hf O O O O O Hf Hf Al O O Al O O Al O O Pb Al Al O Pb O O Al O O", "tags": "1110101010101110100110010101011000111110100101100001110011010011010000012111122211122211212122121112111211122212212212112221211112122121212122221111111111111111111", "positions_angstrom": [[5.278, 1.742, 13.264], [0.718, 1.09, 11.9], [3.974, 4.072, 16.284], [4.388, 4.452, 6.252], [2.276, 9.554, 12.161], [7.135, 4.186, 6.185], [4.469, 2.765, 12.296], [8.097, 5.47, 6.56], [6.805, 2.211, 13.522], [2.338, 1.19, 5.996], [6.269, 1.318, 9.982], [5.652, 2.505, 7.629], [5.891, 7.786, 9.808], [9.703, 5.868, 10.848], [8.965, 4.549, 11.454], [0.326, 8.301, 8.621], [8.07, 0.475, 11.63], [5.387, 7.601, 8.23], [7.51, 8.94, 7.163], [8.213, 10.174, 14.049], [7.418, 5.046, 14.954], [2.685, 3.723, 7.964], [7.8, 0.941, 7.754], [3.827, 6.21, 11.614], [9.202, 10.196, 5.608], [3.498, 3.3, 11.15], [0.176, 9.542, 5.939], [1.662, 8.347, 11.29], [9.549, 5.746, 5.86], [0.734, 2.508, 11.161], [0.098, 8.184, 11.812], [5.148, 8.707, 5.968], [6.307, 1.23, 8.401], [0.181, 9.492, 7.553], [1.392, 0.143, 13.06], [2.155, 0.972, 14.17], [9.462, 8.158, 9.524], [2.366, 6.923, 11.522], [7.318, 5.264, 9.257], [5.132, 10.328, 6.224], [8.539, 3.262, 16.353], [1.743, 5.409, 6.024], [5.978, 4.854, 8.466], [3.919, 4.82, 10.768], [0.517, 6.892, 7.831], [3.439, 2.264, 9.863], [8.742, 4.011, 14.836], [0.481, 6.482, 6.257], [0.49, 7.967, 5.471], [2.345, 2.781, 5.539], [3.814, 0.568, 5.679], [6.378, 9.245, 10.318], [1.532, 8.607, 9.677], [4.807, 7.264, 10.869], [2.765, 4.144, 6.394], [6.256, 7.944, 6.899], [7.676, 4.29, 10.497], [7.174, 6.759, 9.89], [8.501, 5.274, 8.136], [1.963, 3.414, 11.682], [6.557, 0.323, 5.561], [7.849, 10.387, 6.492], [6.568, 0.169, 11.119], [8.281, 7.751, 12.178], [1.267, 0.123, 5.367], [0.874, 2.387, 9.545], [5.297, 0.058, 7.85], [2.272, 2.344, 8.71], [1.971, 1.234, 7.58], [5.749, 4.013, 7.075], [7.004, 6.656, 6.28], [9.364, 7.448, 10.976], [9.946, 2.148, 23.198], [8.586, 4.932, 12.99], [2.394, 5.595, 18.086], [0.808, 5.787, 19.45], [9.343, 9.748, 18.912], [3.548, 3.896, 23.625], [2.105, 7.395, 22.103], [4.696, 5.645, 23.191], [5.582, 2.028, 19.554], [5.486, 0.352, 12.348], [4.717, 7.366, 19.172], [9.944, 5.647, 23.206], [5.946, 5.646, 21.606], [5.988, 0.394, 23.572], [1.031, 2.09, 18.825], [1.537, 3.838, 19.841], [8.796, 7.398, 23.633], [4.591, 6.652, 16.137], [8.799, 0.404, 23.633], [4.615, 0.32, 19.28], [8.797, 3.896, 23.628], [4.694, 9.142, 23.196], [0.64, 8.97, 19.536], [0.695, 9.14, 21.621], [0.216, 9.883, 13.81], [10.396, 6.682, 15.94], [0.665, 1.845, 16.696], [0.739, 3.898, 23.571], [7.146, 7.346, 19.972], [1.518, 0.336, 19.686], [9.876, 7.354, 20.017], [3.223, 9.144, 21.809], [0.351, 7.73, 17.753], [9.505, 7.427, 14.332], [6.562, 6.437, 16.083], [8.475, 2.148, 21.809], [0.739, 0.397, 23.571], [7.361, 7.397, 22.099], [9.438, 2.131, 18.84], [3.547, 7.395, 23.624], [9.946, 9.146, 23.208], [5.757, 5.669, 19.545], [8.474, 9.149, 21.822], [3.22, 5.645, 21.808], [3.27, 5.433, 14.909], [0.702, 2.146, 21.616], [7.128, 3.954, 20.03], [7.135, 0.387, 19.976], [0.694, 5.65, 21.619], [3.226, 2.144, 21.814], [5.988, 3.902, 23.571], [8.245, 3.786, 18.303], [3.548, 0.393, 23.627], [5.686, 9.159, 19.523], [6.848, 9.002, 17.939], [2.766, 2.448, 17.785], [6.81, 5.345, 17.884], [7.362, 0.398, 22.105], [1.973, 7.485, 19.996], [8.473, 5.648, 21.818], [5.987, 7.392, 23.567], [8.57, 7.888, 18.563], [7.359, 3.898, 22.099], [2.752, 2.296, 15.539], [4.694, 2.145, 23.204], [1.845, 6.719, 15.463], [5.948, 2.152, 21.621], [8.441, 7.109, 16.745], [0.738, 7.397, 23.581], [5.948, 9.141, 21.614], [2.11, 3.895, 22.098], [2.111, 0.394, 22.1], [3.366, 4.106, 17.945], [10.043, 4.903, 15.223], [9.822, 3.21, 11.494], [8.03, 6.583, 13.626], [8.509, 0.521, 16.708], [4.119, 5.909, 13.17], [9.547, 1.759, 16.024], [4.604, 3.959, 19.227], [9.244, 2.429, 14.265], [3.048, 7.698, 17.43], [9.343, 8.941, 13.393], [8.27, 0.716, 18.509], [6.819, 7.538, 14.478], [6.662, 10.118, 15.634], [9.774, 5.063, 18.395], [2.175, 3.826, 14.537], [8.228, 1.252, 13.217], [6.901, 2.078, 18.142], [4.562, 1.66, 14.714]]}, "structure_after_r2SCAN": {"cell_angstrom": [10.5, 10.5, 29.0], "elements": "Si O O O O O O Si O Si O O Si O Si Si O O O O O O O Si O Si Si Si O Si O O Si O Si O O O Si Si O O O O O O Si Si O O O O O O Si Si O O O O O Si Si O O O O Si O Si O Si Hf O O Hf O O Hf Hf Hf O O Hf O O Hf O O O O O O Hf Hf O O Hf O O O O O O O O Hf O O Hf O O Hf Hf O O Hf O O O O O O Hf O Hf O O O Hf O O O Hf Hf Hf Hf O O O O O Hf Hf Al O O Al O O Al O O Pb Al Al O Pb O O Al O O", "tags": "1110101010101110100110010101011000111110100101100001110011010011010000012111122211122211212122121112111211122212212212112221211112122121212122221111111111111111111", "positions_angstrom": [[5.336, 1.435, 13.244], [0.648, 0.948, 11.793], [4.204, 3.484, 16.239], [4.388, 4.452, 6.252], [2.312, 9.431, 12.072], [7.135, 4.186, 6.185], [4.502, 2.54, 12.359], [8.097, 5.47, 6.56], [6.861, 1.905, 13.454], [2.338, 1.19, 5.996], [6.289, 1.25, 9.986], [5.652, 2.505, 7.629], [5.88, 7.671, 9.804], [9.709, 5.815, 10.777], [8.932, 4.508, 11.419], [0.326, 8.301, 8.621], [8.108, 0.273, 11.552], [5.387, 7.601, 8.23], [7.51, 8.94, 7.163], [8.294, 9.828, 13.977], [7.48, 4.022, 15.118], [2.685, 3.723, 7.964], [7.8, 0.941, 7.754], [3.84, 6.024, 11.612], [9.202, 10.196, 5.608], [3.534, 3.1, 11.208], [0.176, 9.542, 5.939], [1.71, 8.203, 11.24], [9.549, 5.746, 5.86], [0.724, 2.442, 11.177], [0.138, 8.088, 11.784], [5.148, 8.707, 5.968], [6.307, 1.23, 8.401], [0.181, 9.492, 7.553], [1.442, 0.051, 12.92], [2.33, 0.872, 13.904], [9.462, 8.174, 9.515], [2.389, 6.774, 11.496], [7.334, 5.197, 9.247], [5.132, 10.328, 6.224], [9.088, 2.538, 16.503], [1.743, 5.409, 6.024], [5.978, 4.854, 8.466], [3.933, 4.623, 10.795], [0.517, 6.892, 7.831], [3.435, 2.156, 9.857], [8.946, 3.338, 15.078], [0.481, 6.482, 6.257], [0.49, 7.967, 5.471], [2.345, 2.781, 5.539], [3.814, 0.568, 5.679], [6.37, 9.131, 10.248], [1.564, 8.514, 9.65], [4.822, 7.089, 10.867], [2.765, 4.144, 6.394], [6.256, 7.944, 6.899], [7.735, 4.137, 10.383], [7.191, 6.678, 9.918], [8.501, 5.274, 8.136], [2.013, 3.202, 11.783], [6.557, 0.323, 5.561], [7.849, 10.387, 6.492], [6.596, 0.032, 11.043], [8.338, 7.758, 12.141], [1.267, 0.123, 5.367], [0.877, 2.433, 9.556], [5.297, 0.058, 7.85], [2.272, 2.344, 8.71], [1.971, 1.234, 7.58], [5.749, 4.013, 7.075], [7.004, 6.656, 6.28], [9.366, 7.388, 10.915], [10.172, 1.406, 23.194], [8.335, 4.991, 12.811], [2.611, 4.904, 18.074], [1.06, 5.032, 19.472], [9.557, 9.008, 18.928], [3.774, 3.155, 23.62], [2.331, 6.654, 22.099], [4.922, 4.903, 23.187], [5.854, 1.324, 19.53], [5.496, 0.109, 12.256], [4.969, 6.672, 19.188], [10.17, 4.906, 23.202], [6.172, 4.904, 21.602], [6.214, -0.347, 23.568], [1.298, 1.361, 18.806], [1.778, 3.097, 19.862], [9.022, 6.657, 23.629], [4.824, 5.996, 16.196], [9.025, -0.338, 23.628], [4.884, -0.385, 19.254], [9.023, 3.154, 23.624], [4.921, 8.401, 23.192], [0.849, 8.252, 19.526], [0.921, 8.399, 21.617], [0.332, 9.83, 13.838], [10.548, 6.252, 15.777], [0.973, 1.091, 16.619], [0.965, 3.157, 23.567], [7.4, 6.623, 19.97], [1.764, -0.383, 19.675], [10.123, 6.632, 19.983], [3.449, 8.402, 21.805], [0.471, 7.114, 17.651], [9.681, 7.235, 14.255], [6.783, 5.58, 16.054], [8.701, 1.407, 21.805], [0.965, -0.344, 23.567], [7.587, 6.656, 22.095], [9.716, 1.372, 18.871], [3.774, 6.654, 23.619], [10.172, 8.405, 23.204], [6.002, 4.983, 19.546], [8.7, 8.408, 21.818], [3.446, 4.904, 21.803], [3.444, 4.956, 14.914], [0.928, 1.405, 21.611], [7.338, 3.179, 20.041], [7.385, -0.318, 19.968], [0.92, 4.909, 21.615], [3.452, 1.403, 21.81], [6.215, 3.161, 23.567], [8.525, 3.034, 18.388], [3.774, -0.348, 23.623], [5.96, 8.461, 19.514], [7.138, 8.316, 17.942], [3.008, 1.821, 17.773], [7.102, 4.655, 17.923], [7.588, -0.343, 22.1], [2.186, 6.757, 19.978], [8.699, 4.907, 21.814], [6.214, 6.65, 23.563], [8.814, 7.118, 18.511], [7.585, 3.157, 22.095], [2.913, 1.834, 15.537], [4.92, 1.404, 23.199], [2.037, 6.233, 15.473], [6.174, 1.41, 21.617], [8.637, 6.339, 16.669], [0.964, 6.656, 23.577], [6.175, 8.4, 21.61], [2.336, 3.154, 22.094], [2.337, -0.347, 22.096], [3.637, 3.459, 17.91], [10.083, 4.477, 15.071], [9.875, 3.227, 11.588], [8.158, 6.56, 13.474], [8.804, -0.209, 16.671], [4.106, 5.678, 13.165], [9.869, 0.963, 15.905], [4.868, 3.27, 19.188], [9.36, 1.9, 14.266], [3.268, 7.044, 17.477], [9.576, 8.765, 13.322], [8.538, -0.03, 18.48], [6.964, 6.964, 14.631], [6.86, 9.47, 15.644], [9.971, 4.358, 18.515], [2.234, 3.44, 14.695], [8.241, 0.918, 13.177], [7.175, 1.343, 18.105], [4.7, 1.172, 14.709]]}, "run_times": ["melt and quench of 2 cells with the learned potential PET-MAD, 64 runs (163 atoms): 2,264 to 5,360 s each on 4 vCPUs (AMD EPYC, Intel Xeon).", "r²SCAN relaxation, 128 runs (163 atoms): 98 to 851 s each on 16 vCPUs (AMD EPYC, Intel Xeon).", "HSE06 single point, 4 runs (163 atoms): 408 to 839 s each on 16 vCPUs (AMD EPYC, Intel Xeon)."]}